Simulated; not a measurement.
{"formula": "Li2In2GeSe6", "space_group": "Cc", "property": "the band gap as a Kohn–Sham gap plus an explicit derivative discontinuity", "method": {"name": "the GLLB-SC potential, starting from the crystal as relaxed in r²SCAN+rVV10", "program": "GPAW 26.7.0", "run_in": "GLLB-SC", "in_general": "Kuisma and colleagues' potential (2010) models exact exchange, and jumps when an electron is added. It runs self-consistently on the ground state's structure, in any antiferromagnetic order, without spin–orbit coupling. Against measured gaps (Tran and Blaha's list, 2017), at measured cells, ours err by 0.35 eV without bias for 29 common s–p semiconductors. They average 0.8 eV too high for 19 wide-gap insulators, and 0.9 too low for four copper(I) compounds. GPAW gives the levels and the discontinuity, and our own scripts find the band edges. Any check in JDFTx uses pseudopotentials from an atomic solver of our own, since it can't read GPAW's files."}, "values": {"band_gap_in_GLLB-SC_in_eV": 2.41, "excess_of_the_least_direct_gap_over_the_band_gap_in_GLLB-SC_in_eV": 0}, "structure": {"cell": {"a": 12.762, "b": 7.449, "c": 12.694, "beta": 110.04}, "sites": [["Li", "4a", 0, 0.1005, 0], ["Li", "4a", 0.211, 0.2947, 0.6676], ["In", "4a", 0.0234, 0.4068, 0.3142], ["In", "4a", 0.3458, 0.0702, 0.0102], ["Ge", "4a", 0.275, 0.2336, 0.2517], ["Se", "4a", 0.0182, 0.2549, 0.4971], ["Se", "4a", 0.1965, 0.2623, 0.0577], ["Se", "4a", 0.2031, 0.9775, 0.3061], ["Se", "4a", 0.2299, 0.4859, 0.3371], ["Se", "4a", 0.3972, 0.2301, 0.6235], ["Se", "4a", 0.4684, 0.2491, 0.3031]], "relaxed_in": "r²SCAN+rVV10", "starting_structure": "a measured one from the Crystallography Open Database"}, "notes_on_the_results": {"notes": ["Band gap in GLLB-SC, by GPAW, on the structure that r²SCAN+rVV10 gave: 2.41 eV, direct, at Γ.", "The Kohn–Sham levels lie 1.67 eV apart, and the derivative discontinuity raises the empty ones by 0.74 eV.", "Band gap in r²SCAN+rVV10 itself, by our DFT code in the ground state: 1.63 eV, direct, at Γ."]}, "run_times": {"this_calculation": ["GPAW, GLLB-SC ground state and band-edge search (22 atoms, 18 k-points): 8.2 min on 16 vCPUs (AMD EPYC)."]}}